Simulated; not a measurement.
{"material": "amorphous La₆₃Ti₃₇ oxide", "nominal_atomic_percent": {"La": 23.46, "O": 62.76, "Ti": 13.78}, "how_its_cells_were_made": "The learned potential PET-MAD-S 1.6 cooled 6 melts of about 102 atoms (starting temperature 3500 to 4200 K) at 76 to 250 K/ps, with its pressure corrected to DFT's, to 45% of their starting temperature, and then to 300 K in a few ps. VASP, in r²SCAN+rVV10 without spin, then relaxed each glass's atoms and volume at 0 K. Springs kept the hot anions from pairing. So fast a quench leaves more disorder than a real glass has, and the composition may really crystallise or unmix.", "cells": 6, "density": {"method": "The volume that VASP's r²SCAN+rVV10 gave after the learned potential's quench.", "known_error": "It was 4% from the measured density (root mean square) in 45 oxide glasses and dense films.", "g_per_cm3": 5.53}, "thermal_conductivity": {"method": "Calculated by the harmonic theory of Allen and Feldman, in r²SCAN+rVV10 without spin, by our plane-wave PAW DFT code. That relaxed each cell's atoms again at its volume, to 0.003 eV/Å, and found its force constants by perturbation theory, at 500 eV and Γ. They were interpolated to 4×4×4 wavevectors, with the long-ranged forces of the Born charges. A mode's diffusivity sums its couplings to the others by the heat flux, and we gave that sum's delta function a Gaussian's standard deviation of 0.91 to 0.94 meV, which is four spacings of the lower half of the modes. The modes have Bose–Einstein statistics, and the structure is frozen at every temperature. Anharmonicity, the long free paths of sound waves, any electrons' heat and a film's interfaces are left out.", "known_error": "It usually reads low, and it failed its check on films. For about 55 bulk oxide glasses at room temperature, it gave a median 0.8 of the measured value, and 0.65 to 1.1 for eight in ten. About a quarter of those were measured as diffusivities, which we multiplied by our own heat capacities. For 19 oxide and nitride films the median was 0.8 too, but that range was 0.5 to 1.6, and it predicted the changes between one laboratory's films no better than assuming none. In–Zn and In–Ga–Zn oxides read 0.45 to 0.75, and no oxide of Hf or Zr could be checked. Other temperatures are nearly unchecked, and the cold values can be much lower still, as Si₃N₄'s was at 100 K.", "numerical_tests": "In tests on three to fourteen oxide cells each, other k-points, a higher cutoff or HSE06 moved the value at 300 K by under 2%. Twice the atoms moved Al₂O₃'s by 2%, and SiO₂'s by −1 ± 8%. VASP's force constants, with our own sum, agreed within 3% in two cells.", "cautions": ["Some of these results are doubtful; see the notes after them."], "at_300_k_w_per_m_k": 0.773, "its_standard_error_over_the_cells": 0.008, "by_cell_at_300_k_w_per_m_k": {"1": 0.797, "2": 0.743, "3": 0.76, "4": 0.768, "5": 0.777, "6": 0.792}, "thermal_diffusivity_at_300_k_mm2_per_s": 0.346, "by_temperature_w_per_m_k": {"100 K": 0.413, "150 K": 0.555, "200 K": 0.655, "250 K": 0.724, "300 K": 0.773, "400 K": 0.833, "500 K": 0.866, "600 K": 0.885}, "notes_on_the_results": {"cautions": ["In cells 1 and 2, some interpolated modes away from Γ are imaginary, and are left out."]}}, "minimum_thermal_conductivity": {"method": "Cahill and Pohl's formula, for comparison, with the speeds of sound from Voigt's averages of VASP's r²SCAN+rVV10 elastic constants. For those a learned potential proposed how the ions follow a strain.", "known_error": "For about 75 oxides and nitrides, the value at 300 K was a median 1.0 times the measured one, and 0.7 to 1.6 for eight in ten. Such cells' Young's moduli average about a fifth under the measured ones, so the speeds are probably a tenth low.", "longitudinal_and_transverse_speeds_km_per_s": [4.76, 2.44], "at_300_k_w_per_m_k": 0.81, "at_high_temperature_w_per_m_k": 0.89}, "thermodynamics": {"method": "Our harmonic sums over the same r²SCAN+rVV10 modes of our DFT code, at constant volume.", "known_error": "They weren't checked against measurements. They leave out anharmonicity, expansion, the glass transition and the configurational entropy.", "heat_capacity_j_per_g_k": {"100 K": 0.188, "150 K": 0.272, "200 K": 0.332, "250 K": 0.374, "300 K": 0.404, "400 K": 0.441, "500 K": 0.462, "600 K": 0.474}, "vibrational_entropy_at_300_k_j_per_k_and_mole_of_atoms": 22.9, "zero_point_energy_mev_per_atom": 59.9}, "vibrations": {"method": "Our sums over the same harmonic r²SCAN+rVV10 modes and Allen–Feldman diffusivities of our DFT code, with the cells pooled. A participation ratio is 1 where all atoms share a mode's energy equally.", "known_error": "They weren't checked against measurements. In four cells of various glasses, VASP's wavenumbers agreed within about 5 cm⁻¹ (root mean square). So small a cell describes the lowest band poorly, and overstates a localised mode's participation ratio.", "columns": ["per cent of the modes", "their mean diffusivity in mm²/s", "per cent of the conductivity at 300 K", "their mean participation ratio at Γ", "per cent of the infrared intensity at Γ, by the Born charges of every cell"], "by_wavenumber_per_cm": {"0 to 50": [2.6, 0.808, 7.6, 0.17, 0.3], "50 to 100": [9.7, 0.487, 17.0, 0.23, 1.4], "100 to 150": [11.2, 0.386, 15.2, 0.29, 3.9], "150 to 200": [10.0, 0.31, 10.6, 0.41, 7.7], "200 to 250": [9.8, 0.265, 8.6, 0.42, 10.3], "250 to 300": [9.2, 0.283, 8.2, 0.39, 8.9], "300 to 350": [8.7, 0.306, 7.9, 0.37, 10.9], "350 to 400": [7.9, 0.304, 6.7, 0.36, 9.9], "400 to 450": [6.4, 0.292, 4.8, 0.33, 6.7], "450 to 500": [5.0, 0.313, 3.7, 0.3, 5.5], "500 to 550": [3.9, 0.315, 2.7, 0.26, 6.5], "550 to 600": [3.2, 0.3, 1.9, 0.24, 5.9], "600 to 650": [3.0, 0.312, 1.7, 0.23, 8.4], "650 to 700": [2.9, 0.297, 1.4, 0.21, 7.0], "700 to 750": [2.6, 0.317, 1.2, 0.18, 3.3], "750 to 800": [2.6, 0.185, 0.6, 0.12, 2.0], "800 to 850": [1.1, 0.124, 0.2, 0.06, 1.5], "850 to 900": [0.1, 0.042, 0.0, null, 0.0]}}, "dielectric_response": {"method": "Perturbation theory in r²SCAN+rVV10 by our DFT code, on a shifted 2×2×2 mesh, with the ions' part from the harmonic modes at Γ. One soft mode can dominate that part in a cell, so these are medians over every cell.", "known_error": "These weren't themselves checked against measurements. In 356 oxide cells both constants were a median 2% above those of a method in VASP, whose static constant erred by about 25% against measured oxides. That one was 1.6 to 1.8 times too high for five of nine films with much La or Zr, and only 0.4 to 0.6 of the four highest measured constants, those of Nb₂O₅, SrTa₂O₆, LaLuO₃ and a bismuth borate.", "electronic_dielectric_constant": 4.4, "static_dielectric_constant": 23.3, "mean_born_charges_e": {"La": 4.22, "O": -2.51, "Ti": 4.26}}, "notes_on_the_results": {"remarks": ["1 of the 6 melts showed Bragg peaks at first, and ended amorphous only when cooled again, faster."]}, "run_times": ["r²SCAN+rVV10 relaxation, perturbation theory with a field and Allen–Feldman sums in our DFT code, 6 runs (102 atoms): 664 to 770 s each on 16 vCPUs (AMD EPYC)."]}